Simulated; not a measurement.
{"material": "amorphous SiO₂ on Ge", "family": "amorphous insulators on silicon, germanium and other cubic channels", "design": {"channel": "Ge", "host": "Si", "guest": null, "share": 0.2, "nitrogen": 0}, "what": "one periodic stack of amorphous SiO₂ and Ge(001), with two interfaces", "formula": "Ge88O110Si47", "method": "A stack is periodic, with two abrupt interfaces on Ge(001), and has no native oxide, interlayer, hydrogen or fixed charge. The insulator has just enough extra anions to take the electrons of the faces' cut bonds. The insulator was melted and quenched between the faces by the learned potential PET-MAD, with every mass set to 25 u, under restraints that keep the channel whole, its back bonds free of anions, the anions apart and the film unpolarised. Then r²SCAN relaxed it for up to about eight steps at one k-point, with the channel's inner planes held, and lined up the two sides by the potentials at their atoms. The insulator's edges are medians over 6 cells of the glass alone, which PET-MAD quenched and r²SCAN relaxed. They are from PBE0 with 1/ε∞ of exact exchange, in one snapshot of PET-MAD's zero-point and 300 K vibrations. The channel's edges are HSE06's at r²SCAN's lattice, with the valence edge raised as spin–orbit coupling raises r²SCAN's. The code is our DFT code, but for the channel's lattice and spin–orbit shift and the glass's ε∞, which are VASP's.", "check_against_measurements": {"summary": "This method failed its check, against internal photoemission from one group on 12 channels and photoemission from seven groups on silicon. Between channels, a change in the insulator's conduction edge over the channel's valence edge was 0.68 eV off (root mean square), where 0.5 was allowed and predicting no change gives 0.70. A change of insulator was 0.69 eV off for electrons, against 0.64, and 0.87 for holes, against 0.92. Without silica, both were about twice as far off as predicting no change. Against internal photoemission, the conduction edges of insulators other than silica lay 0.5 eV too low on silicon, on average, and 0.5 eV too high on germanium. Barriers for holes were 0.7 eV too high on average, and Al₂O₃'s and HfO₂'s on silicon 0.9 to 2.3 eV too high. Nine of the alloy channels weren't compared, SiGe among them. The channel's gap, which the barrier for electrons subtracts, is unchecked, as are the density, the permittivity and the bonds.", "properties": {}}, "caveats": ["The potential feels no long-range field, and it sets where the ions near the interface end up, and so the interface's dipole. Melting eight pairs again in r²SCAN moved their mean barriers by up to 0.7 eV, and the standard errors leave that out.", "A stack has a gap if r²SCAN gives it over 0.3 eV at its one k-point. The others are averaged in, and the mean is unsound if they are the majority.", "By our own rule, a cell is partly crystallised if its cations' strongest Bragg peak is over half a perfect crystal's. Glassy ones have 0.15 to 0.4 of it, and some lie between.", "The hybrid's gaps of these glasses can miss those of real films by about 2 eV either way. Silica's is 9.9 eV against a measured 8.9 (Afanas'ev and Stesmans, 2000)."], "this_stack": {"electron_barrier_ev": 5.411, "hole_barrier_ev": 3.801, "r2scan_gap_at_one_k_point_ev": 0.055}, "mean_of_all_stacks": {"electron_barrier_ev": 4.384, "hole_barrier_ev": 4.828, "percent_with_a_gap": 60.0}, "partly_crystallised": false, "strongest_bragg_peak_of_the_cations": 0.23, "mean_atom_of_the_channel_faces": {"bonds_to_insulator_anions": 1.938, "bonds_to_insulator_cations": 0.0, "bonds_along_the_face": 0.0, "share_with_under_four_bonds": 0.125}, "largest_force_left_ev_angstrom": 0.082, "quench_ps": 13.8, "structure_from_learned_potential": {"lattice_angstrom": [[11.361, 0.0, 0.0], [0.0, 11.361, 0.0], [0.0, 0.0, 33.647]], "sites_fractional": [["Ge", 0.99, 0.9878, 0.4201], ["Ge", 0.2679, 0.2587, 0.4145], ["Ge", 0.0525, 0.5434, 0.4338], ["Ge", 0.2762, 0.7678, 0.4307], ["Ge", 0.4813, 0.9924, 0.419], ["Ge", 0.7509, 0.2605, 0.4197], ["Ge", 0.4772, 0.4648, 0.4227], ["Ge", 0.7559, 0.7299, 0.4229], ["Ge", 0.1101, 0.3782, 0.3844], ["Ge", 0.3828, 0.1273, 0.3735], ["Ge", 0.1354, 0.8735, 0.3822], ["Ge", 0.3713, 0.6195, 0.3848], ["Ge", 0.6312, 0.389, 0.3773], ["Ge", 0.8651, 0.1182, 0.3793], ["Ge", 0.6314, 0.8728, 0.3833], ["Ge", 0.8989, 0.6186, 0.3826], ["Ge", 0.9972, 0.247, 0.3396], ["Ge", 0.251, 0.9998, 0.337], ["Ge", 0.0059, 0.753, 0.339], ["Ge", 0.244, 0.4971, 0.3405], ["Ge", 0.5097, 0.2562, 0.3362], ["Ge", 0.7447, 0.9954, 0.3375], ["Ge", 0.4995, 0.7473, 0.3413], ["Ge", 0.7601, 0.5113, 0.3377], ["Ge", 0.125, 0.125, 0.2954], ["Ge", 0.375, 0.375, 0.2954], ["Ge", 0.125, 0.625, 0.2954], ["Ge", 0.375, 0.875, 0.2954], ["Ge", 0.625, 0.125, 0.2954], ["Ge", 0.875, 0.375, 0.2954], ["Ge", 0.625, 0.625, 0.2954], ["Ge", 0.875, 0.875, 0.2954], ["Ge", 0.0, 0.0, 0.2532], ["Ge", 0.25, 0.25, 0.2532], ["Ge", 0.0, 0.5, 0.2532], ["Ge", 0.25, 0.75, 0.2532], ["Ge", 0.5, 0.0, 0.2532], ["Ge", 0.75, 0.25, 0.2532], ["Ge", 0.5, 0.5, 0.2532], ["Ge", 0.75, 0.75, 0.2532], ["Ge", 0.125, 0.375, 0.211], ["Ge", 0.375, 0.125, 0.211], ["Ge", 0.125, 0.875, 0.211], ["Ge", 0.375, 0.625, 0.211], ["Ge", 0.625, 0.375, 0.211], ["Ge", 0.875, 0.125, 0.211], ["Ge", 0.625, 0.875, 0.211], ["Ge", 0.875, 0.625, 0.211], ["Ge", 0.0, 0.25, 0.1688], ["Ge", 0.25, 0.0, 0.1688], ["Ge", 0.0, 0.75, 0.1688], ["Ge", 0.25, 0.5, 0.1688], ["Ge", 0.5, 0.25, 0.1688], ["Ge", 0.75, 0.0, 0.1688], ["Ge", 0.5, 0.75, 0.1688], ["Ge", 0.75, 0.5, 0.1688], ["Ge", 0.125, 0.125, 0.1266], ["Ge", 0.375, 0.375, 0.1266], ["Ge", 0.125, 0.625, 0.1266], ["Ge", 0.375, 0.875, 0.1266], ["Ge", 0.625, 0.125, 0.1266], ["Ge", 0.875, 0.375, 0.1266], ["Ge", 0.625, 0.625, 0.1266], ["Ge", 0.875, 0.875, 0.1266], ["Ge", 0.9969, 0.0003, 0.0799], ["Ge", 0.2507, 0.2455, 0.0858], ["Ge", 0.9937, 0.5027, 0.0852], ["Ge", 0.2444, 0.7544, 0.0854], ["Ge", 0.499, 0.9997, 0.0858], ["Ge", 0.7531, 0.2514, 0.0825], ["Ge", 0.5032, 0.4985, 0.0869], ["Ge", 0.7482, 0.7611, 0.0841], ["Ge", 0.1169, 0.3647, 0.0481], ["Ge", 0.363, 0.1095, 0.044], ["Ge", 0.1228, 0.866, 0.0379], ["Ge", 0.3767, 0.6253, 0.0495], ["Ge", 0.6319, 0.3904, 0.0427], ["Ge", 0.8625, 0.1228, 0.0352], ["Ge", 0.6034, 0.8682, 0.0415], ["Ge", 0.8725, 0.6335, 0.0434], ["Ge", 0.9996, 0.2572, 0.0004], ["Ge", 0.282, 0.9527, 0.9976], ["Ge", 0.0259, 0.7074, 0.9976], ["Ge", 0.2395, 0.5038, 0.0144], ["Ge", 0.4913, 0.2536, 0.0143], ["Ge", 0.6915, 0.0257, 0.9961], ["Ge", 0.471, 0.7301, 0.996], ["Ge", 0.7122, 0.5606, 0.0018], ["Si", 0.5724, 0.1532, 0.4803], ["O", 0.0129, 0.3582, 0.8335], ["Si", 0.4908, 0.3311, 0.6259], ["Si", 0.2234, 0.7091, 0.6998], ["O", 0.1432, 0.0947, 0.8953], ["Si", 0.6865, 0.5871, 0.8172], ["O", 0.4532, 0.7687, 0.5623], ["O", 0.1852, 0.6457, 0.7423], ["O", 0.6838, 0.1078, 0.5041], ["Si", 0.6092, 0.5525, 0.7276], ["Si", 0.1453, 0.6627, 0.787], ["Si", 0.3739, 0.5969, 0.915], ["Si", 0.1614, 0.9575, 0.9069], ["O", 0.987, 0.704, 0.9474], ["Si", 0.3734, 0.3703, 0.8112], ["O", 0.6225, 0.8861, 0.801], ["O", 0.4788, 0.5848, 0.7126], ["O", 0.4739, 0.0334, 0.6817], ["O", 0.4537, 0.4462, 0.6512], ["O", 0.9443, 0.7741, 0.5308], ["O", 0.0077, 0.7195, 0.605], ["O", 0.2932, 0.2369, 0.9307], ["O", 0.9081, 0.3523, 0.5347], ["O", 0.3826, 0.3528, 0.9913], ["Si", 0.2364, 0.8661, 0.5121], ["Si", 0.5724, 0.8218, 0.8407], ["O", 0.9993, 0.9415, 0.5879], ["O", 0.6319, 0.8897, 0.5249], ["Si", 0.7741, 0.1494, 0.8671], ["O", 0.1554, 0.8136, 0.5476], ["O", 0.638, 0.4684, 0.8396], ["O", 0.8443, 0.964, 0.5107], ["O", 0.2383, 0.891, 0.8743], ["O", 0.2925, 0.669, 0.8845], ["O", 0.7876, 0.0206, 0.7703], ["O", 0.0321, 0.9001, 0.9113], ["O", 0.3164, 0.9662, 0.5341], ["O", 0.6604, 0.8624, 0.6816], ["O", 0.7425, 0.1838, 0.8227], ["Si", 0.4716, 0.2419, 0.5526], ["O", 0.4546, 0.2454, 0.7082], ["Si", 0.6715, 0.1548, 0.6041], ["O", 0.6366, 0.1919, 0.7537], ["Si", 0.5012, 0.4713, 0.8534], ["O", 0.6097, 0.887, 0.8825], ["O", 0.8918, 0.2163, 0.8817], ["O", 0.8004, 0.0126, 0.8751], ["Si", 0.1546, 0.2061, 0.9244], ["O", 0.0124, 0.7141, 0.7894], ["Si", 0.5174, 0.7649, 0.6067], ["Si", 0.5828, 0.966, 0.6589], ["Si", 0.9943, 0.6879, 0.6525], ["O", 0.1752, 0.947, 0.4762], ["Si", 0.9736, 0.3322, 0.8777], ["O", 0.6189, 0.4091, 0.7283], ["O", 0.6178, 0.2751, 0.6335], ["O", 0.0492, 0.0926, 0.6498], ["O", 0.6164, 0.1982, 0.4367], ["O", 0.6992, 0.6278, 0.7], ["O", 0.9406, 0.3783, 0.6123], ["O", 0.961, 0.8671, 0.4523], ["O", 0.8144, 0.8101, 0.9121], ["O", 0.0542, 0.1843, 0.7196], ["O", 0.8301, 0.307, 0.4613], ["O", 0.94, 0.3819, 0.9757], ["Si", 0.3963, 0.1529, 0.6772], ["Si", 0.2544, 0.0853, 0.5518], ["Si", 0.9976, 0.4034, 0.6552], ["O", 0.9742, 0.7145, 0.8671], ["Si", 0.8405, 0.417, 0.9431], ["Si", 0.913, 0.7145, 0.8229], ["O", 0.8947, 0.4334, 0.8993], ["O", 0.3969, 0.2243, 0.6356], ["O", 0.0062, 0.5456, 0.6579], ["O", 0.741, 0.3145, 0.9486], ["Si", 0.7578, 0.1587, 0.7752], ["O", 0.7521, 0.4956, 0.4989], ["O", 0.5307, 0.4749, 0.4714], ["O", 0.4316, 0.8141, 0.8417], ["O", 0.9744, 0.4844, 0.475], ["Si", 0.586, 0.7658, 0.542], ["O", 0.314, 0.4713, 0.93], ["Si", 0.8862, 0.8407, 0.4931], ["O", 0.7765, 0.5375, 0.955], ["O", 0.3385, 0.1955, 0.5514], ["O", 0.2369, 0.3345, 0.8074], ["O", 0.7388, 0.0361, 0.5777], ["O", 0.1398, 0.5371, 0.8098], ["O", 0.6286, 0.6922, 0.8429], ["Si", 0.7219, 0.0003, 0.533], ["Si", 0.1499, 0.0892, 0.4769], ["O", 0.2568, 0.1368, 0.6866], ["O", 0.2821, 0.6003, 0.6736], ["O", 0.492, 0.5506, 0.893], ["O", 0.6589, 0.6118, 0.4346], ["O", 0.5898, 0.1626, 0.9763], ["O", 0.2298, 0.9626, 0.9492], ["Si", 0.6261, 0.2433, 0.9351], ["O", 0.474, 0.3622, 0.5783], ["O", 0.229, 0.7474, 0.8132], ["Si", 0.4204, 0.5743, 0.6683], ["Si", 0.2987, 0.7784, 0.8528], ["O", 0.8368, 0.8335, 0.8169], ["O", 0.3952, 0.8649, 0.4223], ["O", 0.116, 0.3189, 0.6597], ["Si", 0.9689, 0.2913, 0.7326], ["O", 0.364, 0.3649, 0.434], ["Si", 0.7525, 0.7616, 0.6969], ["O", 0.8636, 0.2401, 0.7595], ["O", 0.4096, 0.5118, 0.8174], ["O", 0.251, 0.1687, 0.4568], ["Si", 0.7316, 0.9217, 0.9038], ["Si", 0.0262, 0.8124, 0.5691], ["O", 0.3098, 0.8148, 0.7082], ["Si", 0.8653, 0.409, 0.4934], ["O", 0.5141, 0.8955, 0.6242], ["O", 0.4564, 0.3166, 0.778], ["O", 0.1476, 0.6099, 0.9926], ["O", 0.7778, 0.8034, 0.743], ["O", 0.828, 0.5989, 0.8196], ["O", 0.6576, 0.1776, 0.8948], ["O", 0.6708, 0.0675, 0.6444], ["O", 0.8712, 0.7438, 0.6704], ["O", 0.5925, 0.6629, 0.5098], ["O", 0.7697, 0.2469, 0.5854], ["Si", 0.7549, 0.8864, 0.781], ["Si", 0.901, 0.2863, 0.5779], ["O", 0.0946, 0.1795, 0.9678], ["O", 0.4856, 0.0443, 0.4681], ["Si", 0.5438, 0.2926, 0.7406], ["O", 0.1939, 0.0627, 0.594], ["O", 0.0311, 0.1076, 0.4511], ["O", 0.7122, 0.9838, 0.947], ["O", 0.9884, 0.1741, 0.5799], ["O", 0.6367, 0.5937, 0.7729], ["O", 0.615, 0.6719, 0.9862], ["O", 0.7862, 0.7553, 0.474], ["O", 0.6472, 0.7361, 0.5856], ["O", 0.5533, 0.1464, 0.5745], ["O", 0.2819, 0.7575, 0.4838], ["Si", 0.6394, 0.5634, 0.4806], ["Si", 0.9532, 0.7814, 0.9087], ["Si", 0.125, 0.1827, 0.6775], ["O", 0.5112, 0.3255, 0.9308], ["O", 0.4366, 0.3402, 0.8554], ["Si", 0.0526, 0.0669, 0.6025], ["O", 0.4192, 0.8803, 0.9905], ["O", 0.1011, 0.7454, 0.6772], ["O", 0.9197, 0.3618, 0.6941], ["O", 0.091, 0.3173, 0.9046], ["Si", 0.3739, 0.3474, 0.9422], ["O", 0.1433, 0.1211, 0.5229], ["Si", 0.1103, 0.4018, 0.8013], ["O", 0.0498, 0.3805, 0.7591], ["O", 0.3997, 0.6752, 0.9532], ["O", 0.4765, 0.6694, 0.6381], ["O", 0.5096, 0.2542, 0.5061]]}, "structure_after_r2scan": {"lattice_angstrom": [[11.361, 0.0, 0.0], [0.0, 11.361, 0.0], [0.0, 0.0, 33.647]], "sites_fractional": [["Ge", 0.9808, 0.9886, 0.4174], ["Ge", 0.2623, 0.2467, 0.4126], ["Ge", 0.0508, 0.541, 0.4371], ["Ge", 0.2733, 0.7718, 0.4286], ["Ge", 0.4812, 0.9919, 0.4175], ["Ge", 0.7455, 0.2562, 0.4188], ["Ge", 0.4669, 0.4559, 0.422], ["Ge", 0.7548, 0.7195, 0.4235], ["Ge", 0.1061, 0.376, 0.3844], ["Ge", 0.3855, 0.1258, 0.3708], ["Ge", 0.1295, 0.8747, 0.3815], ["Ge", 0.3676, 0.6165, 0.3849], ["Ge", 0.6284, 0.3881, 0.3778], ["Ge", 0.8608, 0.1202, 0.3774], ["Ge", 0.6322, 0.8673, 0.3837], ["Ge", 0.8988, 0.6125, 0.382], ["Ge", 0.997, 0.247, 0.3389], ["Ge", 0.2497, 0.9976, 0.3367], ["Ge", 0.0027, 0.7508, 0.3386], ["Ge", 0.2411, 0.4942, 0.3403], ["Ge", 0.5106, 0.258, 0.3354], ["Ge", 0.7417, 0.9928, 0.337], ["Ge", 0.4976, 0.7446, 0.3415], ["Ge", 0.7576, 0.5099, 0.3377], ["Ge", 0.125, 0.125, 0.2954], ["Ge", 0.375, 0.375, 0.2954], ["Ge", 0.125, 0.625, 0.2954], ["Ge", 0.375, 0.875, 0.2954], ["Ge", 0.625, 0.125, 0.2954], ["Ge", 0.875, 0.375, 0.2954], ["Ge", 0.625, 0.625, 0.2954], ["Ge", 0.875, 0.875, 0.2954], ["Ge", 0.0, 0.0, 0.2532], ["Ge", 0.25, 0.25, 0.2532], ["Ge", 0.0, 0.5, 0.2532], ["Ge", 0.25, 0.75, 0.2532], ["Ge", 0.5, 0.0, 0.2532], ["Ge", 0.75, 0.25, 0.2532], ["Ge", 0.5, 0.5, 0.2532], ["Ge", 0.75, 0.75, 0.2532], ["Ge", 0.125, 0.375, 0.211], ["Ge", 0.375, 0.125, 0.211], ["Ge", 0.125, 0.875, 0.211], ["Ge", 0.375, 0.625, 0.211], ["Ge", 0.625, 0.375, 0.211], ["Ge", 0.875, 0.125, 0.211], ["Ge", 0.625, 0.875, 0.211], ["Ge", 0.875, 0.625, 0.211], ["Ge", 0.0, 0.25, 0.1688], ["Ge", 0.25, 0.0, 0.1688], ["Ge", 0.0, 0.75, 0.1688], ["Ge", 0.25, 0.5, 0.1688], ["Ge", 0.5, 0.25, 0.1688], ["Ge", 0.75, 0.0, 0.1688], ["Ge", 0.5, 0.75, 0.1688], ["Ge", 0.75, 0.5, 0.1688], ["Ge", 0.125, 0.125, 0.1266], ["Ge", 0.375, 0.375, 0.1266], ["Ge", 0.125, 0.625, 0.1266], ["Ge", 0.375, 0.875, 0.1266], ["Ge", 0.625, 0.125, 0.1266], ["Ge", 0.875, 0.375, 0.1266], ["Ge", 0.625, 0.625, 0.1266], ["Ge", 0.875, 0.875, 0.1266], ["Ge", 0.9952, 0.9998, 0.0798], ["Ge", 0.2538, 0.2444, 0.0859], ["Ge", 0.9959, 0.5018, 0.0849], ["Ge", 0.2431, 0.7537, 0.0846], ["Ge", 0.4993, 0.997, 0.0846], ["Ge", 0.7547, 0.2498, 0.0829], ["Ge", 0.503, 0.4982, 0.0862], ["Ge", 0.7506, 0.7606, 0.083], ["Ge", 0.1217, 0.3642, 0.0474], ["Ge", 0.3636, 0.1096, 0.0428], ["Ge", 0.1188, 0.8666, 0.0369], ["Ge", 0.3816, 0.6302, 0.0476], ["Ge", 0.6337, 0.3847, 0.0432], ["Ge", 0.8656, 0.1259, 0.0338], ["Ge", 0.609, 0.8701, 0.0388], ["Ge", 0.8744, 0.6306, 0.0421], ["Ge", 0.0076, 0.2573, 0.9992], ["Ge", 0.2753, 0.9577, 0.9972], ["Ge", 0.0247, 0.7069, 0.9951], ["Ge", 0.2367, 0.5126, 0.0154], ["Ge", 0.494, 0.2511, 0.0139], ["Ge", 0.6943, 0.0298, 0.9946], ["Ge", 0.4794, 0.7381, 0.9955], ["Ge", 0.7147, 0.5496, 0.0027], ["Si", 0.5697, 0.1462, 0.4792], ["O", 0.0176, 0.3791, 0.832], ["Si", 0.4869, 0.3267, 0.6246], ["Si", 0.2181, 0.7095, 0.6919], ["O", 0.1558, 0.0973, 0.8949], ["Si", 0.6886, 0.5934, 0.8136], ["O", 0.4421, 0.7689, 0.5595], ["O", 0.1892, 0.6687, 0.7376], ["O", 0.6823, 0.0979, 0.5017], ["Si", 0.6017, 0.5534, 0.7251], ["Si", 0.1505, 0.6737, 0.7825], ["Si", 0.3847, 0.6125, 0.9147], ["Si", 0.1657, 0.9588, 0.9054], ["O", 0.9899, 0.7069, 0.9445], ["Si", 0.3786, 0.3756, 0.8112], ["O", 0.6238, 0.8932, 0.7978], ["O", 0.4714, 0.5876, 0.7099], ["O", 0.4642, 0.0334, 0.6812], ["O", 0.4528, 0.4424, 0.6499], ["O", 0.9607, 0.7701, 0.5249], ["O", 0.9972, 0.7116, 0.6006], ["O", 0.2958, 0.257, 0.9267], ["O", 0.899, 0.3471, 0.5344], ["O", 0.3855, 0.3473, 0.9911], ["Si", 0.2336, 0.864, 0.5122], ["Si", 0.5753, 0.8292, 0.8378], ["O", 0.0019, 0.9353, 0.5839], ["O", 0.6238, 0.8818, 0.5207], ["Si", 0.7693, 0.1536, 0.8638], ["O", 0.1652, 0.8025, 0.549], ["O", 0.6432, 0.4764, 0.8378], ["O", 0.8392, 0.9509, 0.5103], ["O", 0.2369, 0.8927, 0.8713], ["O", 0.2988, 0.6733, 0.8825], ["O", 0.7875, 0.0234, 0.7641], ["O", 0.0342, 0.9055, 0.9096], ["O", 0.309, 0.9732, 0.5306], ["O", 0.6475, 0.8573, 0.6796], ["O", 0.7254, 0.1722, 0.8195], ["Si", 0.468, 0.2397, 0.5508], ["O", 0.4421, 0.2453, 0.7083], ["Si", 0.6606, 0.1439, 0.6018], ["O", 0.6356, 0.1937, 0.7485], ["Si", 0.5066, 0.481, 0.8521], ["O", 0.6142, 0.8936, 0.8793], ["O", 0.8875, 0.2268, 0.8727], ["O", 0.8044, 0.0208, 0.8754], ["Si", 0.1606, 0.2127, 0.9222], ["O", 0.0176, 0.7237, 0.7866], ["Si", 0.5036, 0.7645, 0.6045], ["Si", 0.5686, 0.9615, 0.6578], ["Si", 0.9821, 0.6822, 0.6482], ["O", 0.1491, 0.9363, 0.4797], ["Si", 0.9724, 0.3399, 0.8743], ["O", 0.6089, 0.4104, 0.7251], ["O", 0.6124, 0.2664, 0.6316], ["O", 0.0428, 0.0836, 0.6475], ["O", 0.6121, 0.1901, 0.4351], ["O", 0.6923, 0.6262, 0.6971], ["O", 0.9185, 0.3655, 0.6131], ["O", 0.9384, 0.8647, 0.446], ["O", 0.817, 0.8155, 0.9104], ["O", 0.0401, 0.1781, 0.7172], ["O", 0.8267, 0.2972, 0.4605], ["O", 0.9498, 0.3806, 0.9736], ["Si", 0.3864, 0.1528, 0.6767], ["Si", 0.2478, 0.0926, 0.5487], ["Si", 0.983, 0.3978, 0.6542], ["O", 0.9739, 0.7224, 0.8639], ["Si", 0.8465, 0.4164, 0.9426], ["Si", 0.9156, 0.7231, 0.8193], ["O", 0.8951, 0.4372, 0.8983], ["O", 0.3904, 0.223, 0.6347], ["O", 0.9923, 0.5401, 0.6541], ["O", 0.7498, 0.3111, 0.9481], ["Si", 0.7527, 0.1592, 0.7722], ["O", 0.7381, 0.4819, 0.497], ["O", 0.5156, 0.4731, 0.4708], ["O", 0.4347, 0.8221, 0.8398], ["O", 0.9606, 0.4798, 0.4742], ["Si", 0.5761, 0.7619, 0.5403], ["O", 0.3297, 0.49, 0.9347], ["Si", 0.8852, 0.8329, 0.4905], ["O", 0.7836, 0.5354, 0.956], ["O", 0.3324, 0.2023, 0.5479], ["O", 0.2414, 0.3413, 0.8076], ["O", 0.7265, 0.0233, 0.576], ["O", 0.1479, 0.5439, 0.8018], ["O", 0.6318, 0.6997, 0.8391], ["Si", 0.7154, 0.9896, 0.5309], ["Si", 0.1374, 0.0796, 0.4756], ["O", 0.2463, 0.1364, 0.6849], ["O", 0.2732, 0.5899, 0.6706], ["O", 0.4988, 0.5615, 0.8915], ["O", 0.6514, 0.6057, 0.434], ["O", 0.5913, 0.1655, 0.9746], ["O", 0.2356, 0.9526, 0.9473], ["Si", 0.6299, 0.2487, 0.9342], ["O", 0.474, 0.3587, 0.5769], ["O", 0.2362, 0.7515, 0.8102], ["Si", 0.4133, 0.5703, 0.6657], ["Si", 0.3026, 0.7824, 0.8505], ["O", 0.8396, 0.8421, 0.8126], ["O", 0.3757, 0.8798, 0.4139], ["O", 0.1013, 0.3128, 0.6573], ["Si", 0.9651, 0.2896, 0.7326], ["O", 0.3595, 0.3495, 0.4334], ["Si", 0.7444, 0.76, 0.6939], ["O", 0.8608, 0.2453, 0.7616], ["O", 0.4156, 0.5175, 0.8155], ["O", 0.2423, 0.1384, 0.4496], ["Si", 0.7337, 0.9267, 0.9021], ["Si", 0.0302, 0.8052, 0.5663], ["O", 0.3079, 0.8156, 0.6901], ["Si", 0.8551, 0.4006, 0.4929], ["O", 0.4975, 0.8935, 0.6231], ["O", 0.4598, 0.3168, 0.7783], ["O", 0.1453, 0.6079, 0.9895], ["O", 0.7739, 0.8036, 0.7395], ["O", 0.8303, 0.608, 0.8144], ["O", 0.6575, 0.1853, 0.8932], ["O", 0.6593, 0.0591, 0.6421], ["O", 0.8612, 0.7422, 0.6662], ["O", 0.5859, 0.656, 0.5094], ["O", 0.756, 0.2344, 0.5806], ["Si", 0.7549, 0.8906, 0.7767], ["Si", 0.8878, 0.2772, 0.5768], ["O", 0.1054, 0.1831, 0.9663], ["O", 0.4802, 0.0391, 0.467], ["Si", 0.5379, 0.2929, 0.7387], ["O", 0.1882, 0.0686, 0.5909], ["O", 0.017, 0.1023, 0.4512], ["O", 0.708, 0.9832, 0.9458], ["O", 0.9769, 0.1663, 0.578], ["O", 0.6324, 0.5946, 0.7701], ["O", 0.5973, 0.633, 0.9858], ["O", 0.7882, 0.7382, 0.4745], ["O", 0.635, 0.7373, 0.5842], ["O", 0.5412, 0.1374, 0.5727], ["O", 0.2895, 0.7659, 0.4814], ["Si", 0.6286, 0.556, 0.4799], ["Si", 0.9555, 0.7867, 0.9062], ["Si", 0.1132, 0.1774, 0.6755], ["O", 0.5191, 0.3366, 0.9309], ["O", 0.4421, 0.35, 0.8555], ["Si", 0.0476, 0.0621, 0.6], ["O", 0.413, 0.8876, 0.9972], ["O", 0.0918, 0.7392, 0.6713], ["O", 0.9122, 0.363, 0.6952], ["O", 0.0862, 0.3152, 0.9018], ["Si", 0.3817, 0.3588, 0.9424], ["O", 0.1388, 0.1312, 0.5194], ["Si", 0.1161, 0.408, 0.7986], ["O", 0.0566, 0.3725, 0.7573], ["O", 0.411, 0.7068, 0.9489], ["O", 0.4642, 0.6634, 0.6339], ["O", 0.5112, 0.25, 0.5047]]}, "definitions": "The barrier for holes is the channel's valence edge less the insulator's, and that for electrons is the insulator's conduction edge less the channel's. By our own rule, the glass's valence edge passes over one filled level for every 20 anions, which in oxides usually puts it 0.2 to 0.7 eV under the highest, and with nitrogen can put it further. Its conduction edge passes over up to as many empty levels that are spread over fewer than ten atoms.", "run_times": ["r²SCAN and HSE06 on the channel's crystal in our DFT code (8 atoms): 44 s on 16 vCPUs (Intel Xeon).", "melt, quench and vibrations of the glass with PET-MAD, 6 runs (117 atoms): 2,438 to 2,602 s each on 4 vCPUs (AMD EPYC).", "r²SCAN relaxation of the glass in our DFT code, 6 runs (117 atoms): 114 to 294 s each on 16 vCPUs (AMD EPYC, Intel Xeon).", "levels of the glass in our DFT code, once with HSE06 and twice with dielectric-dependent PBE0, 6 runs (117 atoms): 205 to 374 s each on 16 vCPUs (AMD EPYC, Intel Xeon).", "melt and quench of the insulator on the channel with PET-MAD, 10 runs (245 atoms): 572 to 2,098 s each on 16 vCPUs (AMD EPYC, Intel Xeon).", "r²SCAN relaxation of the stack in our DFT code, 10 runs (245 atoms): 222 to 817 s each on 16 vCPUs (AMD EPYC, Intel Xeon)."]}